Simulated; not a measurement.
{"formula": "Rb2CaP2O6", "space_group": "R-3m", "property": "spin–orbit splittings at the band edges", "method": {"name": "r²SCAN with spin–orbit coupling", "program": "dft", "known_error": "In our tests on 11 semiconductors with no atom heavier than tellurium, r²SCAN's split-off energies were typically 5% under the measured ones (in Carrier and Wei, arXiv:cond-mat/0403409), while its gaps are usually too narrow, and its spin splittings have had only one test against measurement (Sakano et al., arXiv:1205.3005)."}, "notes": ["The bands, and so the gap, were made self-consistent with spin–orbit coupling, with no atom moved.", "The crystal has an inversion, which with time reversal keeps every level twofold, so no band's spins are split.", "Coordinates of k are in the reciprocal axes of the conventional cell.", "The remaining notes are on the crystal's structure and ground state.", "The gap in r²SCAN is typically 20 to 30% too narrow, by our tests."], "structure": {"cell": {"a": 5.883, "c": 17.136}, "sites": [["Rb", "6c", 0, 0, 0.2281], ["Ca", "3a", 0, 0, 0], ["P", "6c", 0, 0, 0.4362], ["O", "18h", 0.1445, 0.8555, 0.5889]], "relaxed_in": "r²SCAN", "starting_structure": "a calculated one from the Alexandria database"}, "values": {"r²SCAN_gap_without_the_coupling_eV": 5.55, "r²SCAN_gap_with_the_coupling_eV": 5.55, "valence_top_at": "zone-boundary point k = (0, 0, 1.5)", "conduction_bottom_at": "Γ", "valence_spin_splitting_meV": 0, "valence_spin_splitting_coefficient_α_eV_Å": 0, "conduction_spin_splitting_meV": 0, "conduction_spin_splitting_coefficient_α_eV_Å": 0}, "ground_state": {"method": "r²SCAN", "program": "dft", "energy_above_hull_meV_per_atom": 0, "magnetic_order": "none"}, "notes_on_the_results": {"notes": ["Without the coupling, neither edge is a threefold level that lies clear of the other bands, so no split-off energy is given."]}, "run_times": {"this_property": ["r²SCAN+SOC single point with band energies (11 atoms, 4×4×4 k-mesh, with a search for the band edges over many further k-points): 6 s on 16 vCPUs (AMD EPYC)."]}}